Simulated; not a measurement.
{"formula": "Cs2NaAmBr6", "space_group": "Fm-3m", "property": "refractive index and optical absorption", "method": {"name": "r²SCAN+rVV10 by independent particles, moved to HSE06's gap, without excitons, local fields, phonons or spin–orbit coupling", "program": "dft", "known_error": "We have no test on magnets, and in our tests on 54 other crystals with direct gaps over 1.2 eV, it missed the refractive index measured below the gap by 3% on average."}, "notes": ["Spin–orbit coupling, which is left out, splits a partly filled f shell, and may change the gap and this spectrum markedly.", "The onsets share the error of HSE06's gap. We have no test on such magnets, and in our tests on four magnetic dioxides of actinides HSE06 missed the measured gap by 0.3 eV on average.", "The remaining notes are on the crystal's structure and ground state.", "Nearly all the compounds of Am from which the hull is built are copies of like elements' compounds, so a missing competing phase is likelier than usual.", "A partly filled 5f shell has several states in r²SCAN, and a calculation can end in one that is up to 0.1 eV per atom above the lowest, with another gap and another ranking of the magnetic orders. In our tests against measurement, r²SCAN bound trivalent americium too weakly, by about 0.8 eV for each Am atom, and tetravalent by 0.4. So it can make americium divalent where it really isn't.", "The ground state's moments on americium are the spins alone, without the orbital moments that spin–orbit coupling brings. In trivalent americium, the usual kind, the orbital moment cancels the spin, so americium may really have no moment.", "r²SCAN puts the filled 5f levels of americium too high and the empty ones too low, so the real gap may be much wider than r²SCAN's, as it was by 1.5 to 2 eV in our tests of three dioxides.", "With spin–orbit coupling a gap in r²SCAN+rVV10 is usually too narrow, so it needn't be nearer the real one than the gap without.", "r²SCAN+rVV10 can choose the wrong magnetic order, or give one to a crystal that really has none."], "caution": "Some of these results are doubtful; see the notes after them.", "structure": {"cell": {"a": 11.331}, "sites": [["Cs", "8c", 0.25, 0.25, 0.25], ["Na", "4a", 0, 0, 0], ["Am", "4b", 0.5, 0.5, 0.5], ["Br", "24e", 0.2501, 0, 0]], "relaxed_in": "r²SCAN+rVV10", "starting_structure": "a guess, made by putting other elements into another crystal's structure, with its cell estimated from like compounds, by learned potentials and a fit to DFT's volumes"}, "values": {"refractive_index_at_long_wavelengths": 1.72, "electronic_permittivity": 2.95, "refractive_index_at_589_nm": 1.76, "abbe_number": null, "onset_of_direct_absorption_at_1_per_μm_eV": 2.66, "onset_above_band_gap_eV": 0.12, "onset_of_direct_absorption_at_10_per_μm_eV": 6.2, "direct_absorption_at_589_nm_per_μm": 0, "efficiency_of_an_ideal_solar_cell_0.5_μm_thick_by_direct_absorption_percent": 5.3}, "ground_state": {"method": "r²SCAN+rVV10", "program": "dft", "energy_above_hull_meV_per_atom": 3, "magnetic_order": "ferromagnetic", "kind_of_order_is_decided_in_this_method": false}, "notes_on_the_results": {"notes": ["Every transition is moved up by 2.08 eV, which makes the least direct gap 2.62 eV, as in HSE06. The band gap in HSE06 is 2.53 eV, and without phonons nothing is absorbed between the two.", "The transition across r²SCAN+rVV10's least direct gap, at L, is forbidden or nearly so: its Kane energy 2|p|²/m is under 0.01 eV. No transition at that point up to 3.0 eV higher has a mean Kane energy of 1 eV.", "The polarisations' onsets lie close together: their spread, from where one reaches 1 per μm to where all do, is 0.03 eV.", "Up to 10 eV, the mean ε₂, smoothed by 0.1 eV, has 5 peaks, of which the lowest in energy and the most prominent are 0.48 at 2.8 eV, 1.3 at 7.1 eV, 3.5 at 8.6 eV and 4.1 at 9.4 eV.", "The mean index rises by 0.0634 from 656 to 486 nm, for an Abbe number of 11.9, which doesn't count, since the crystal absorbs at or near those wavelengths.", "Sunlight (AM1.5G) offers 5.8 mA/cm² above the band gap of 2.53 eV, of which a film 500 nm thick on a mirror, with no reflection at its front, absorbs 2.6 by direct transitions. With only the radiative loss of a perfect absorber with that gap, a film's efficiency would be 5.3%. That is as uncertain as the absorption near the edge.", "The shift exceeds the gap that it corrects, so the strength of the absorption near the edge is uncertain. Where that absorption is strong, the index is uncertain too, even at long wavelengths. In a magnet one shift for all transitions is crude, and those within an ion's own shell, which colour many such crystals, are missing. Its magnetic order, with its orbitals, has less symmetry than the given structure, and so adds to any difference between polarisations. Domains, or warmth, would average that part out. With Am, spin–orbit coupling could lower the edge by anything from almost nothing to about 1.2 eV, and no value from this spectrum is corrected for that. If p, d or f levels of Am form a band edge, spin–orbit coupling mixes them, which can brighten a weak or forbidden transition, though not one that parity forbids. r²SCAN+rVV10 misplaces the f levels of Am, so the transitions from or to them are unreliable.", "The order of its spins splits polarisations that the given structure makes alike, so the spread of the onsets is unsure, and the birefringence may owe something to that order.", "The remaining notes are on the crystal's structure and ground state.", "The magnetic order is undecided, since the lowest states are too close to rank with confidence.", "A distortion to a lower symmetry strains the crystal by up to 1.1% and shifts atoms by up to 0.02 Å, which is averaged out in the structure that is given."]}, "run_times": {"this_property": ["HSE06 single point with band energies, 2 runs (10 atoms, 3×3×3 k-mesh, bands at 3 k-points, spin-polarised): 2.3 to 3.0 min each on 16 vCPUs (Intel Xeon).", "PBEsol+U single point, 2 runs (10 atoms, 2×2×2 k-mesh, spin-polarised): 8 to 9 s each on 4 vCPUs (Intel Xeon).", "PBEsol+U search for the lowest filling of the orbitals (10 atoms, 2×2×2 k-mesh, spin-polarised, light settings): 67 s on 4 vCPUs (Intel Xeon).", "r²SCAN+rVV10 single point with independent-particle optics, 2 runs (10 atoms, 5×5×5 k-mesh, spin-polarised): 62 s (1 k-point for the optics, 30 empty bands) and 4.6 min (74 empty bands, k·p interpolation between the k-points) on 16 vCPUs (Intel Xeon).", "Together these used 3.0 vCPU-hours."]}}